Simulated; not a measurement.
{"formula": "BiGaRuO6", "space_group": "P4_2nm", "property": "band gap", "method": {"name": "HSE06, without phonons or spin–orbit coupling", "program": "dft", "known_error": "In our one test on a magnet of a 4d or 5d metal HSE06's gap was about 2 eV wider than the measured one, and in 44 magnetic insulators of 3d metals it missed by 0.7 eV on average."}, "notes": ["Whether the gap is direct is judged in the zone of the magnetic cell, which is twice as large as the crystal's primitive cell and folds its bands.", "Spin–orbit coupling, which is left out, may change this gap.", "The remaining notes are on the crystal's structure and ground state.", "The magnetic orders were compared without spin–orbit coupling, which is strong on Ru, and can change which is lowest.", "r²SCAN can choose the wrong magnetic order, or give one to a crystal that really has none."], "caution": "Some of these results are doubtful; see the notes after them.", "structure": {"cell": {"a": 4.68, "c": 9.48}, "sites": [["Bi", "2a", 0, 0, 0], ["Ga", "2a", 0, 0, 0.3314], ["Ru", "2a", 0, 0, 0.6664], ["O", "4c", 0.1785, 0.1785, 0.498], ["O", "4c", 0.1974, 0.1974, 0.8185], ["O", "4c", 0.2023, 0.2023, 0.1757]], "relaxed_in": "r²SCAN", "starting_structure": "a calculated one from the Alexandria database"}, "values": {"band_gap_eV": 1.08, "gap_type": "indirect, but nearly direct", "least_direct_gap_eV": 1.09, "band_gap_with_spin_orbit_eV": null}, "ground_state": {"method": "r²SCAN", "program": "dft", "energy_above_hull_meV_per_atom": 42, "band_gap_eV": 0.26, "band_gap_with_spin_orbit_eV": 0.27, "magnetic_order": "antiferromagnetic"}, "notes_on_the_results": {"notes": ["HSE06 can hold up moments and open a false gap in a compound of a 4d or 5d metal that is really a metal, as many ruthenates and molybdates are.", "HSE06 with spin–orbit coupling isn't set up here for magnets. The change that the coupling makes in r²SCAN would leave a gap of 1.09 eV, but what it does to this partly filled shell there needn't hold in HSE06.", "The remaining notes are on the crystal's structure and ground state.", "The ground state's band edges weren't searched for again with spin–orbit coupling, so its gap with that may be too wide."]}, "run_times": {"this_property": ["HSE06 single point with band energies (36 atoms, 32 k-points, bands at 5 k-points, spin-polarised): 92 s on 32 vCPUs (AMD EPYC)."]}}